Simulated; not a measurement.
{"formula": "Sc3PSe2", "space_group": "Immm", "property": "Bader charges", "method": {"name": "r²SCAN, with Bader's analysis of the density", "program": "our DFT code", "known_error": "In our tests on over 100 crystals, our DFT code's and VASP's mean charges of an element differed by 0.01 e in the median, and by about 0.3 e at most, in perchlorates, where our DFT code's match a calculation with all the electrons."}, "notes": ["A Bader charge is not an oxidation state: in a salt it's usually smaller, and in an alloy it also counts how the atoms share the space.", "Our own script averages the atoms' charges, and gives any maximum of the density on a bond between two like atoms of a non-metal or metalloid to those atoms.", "Electrons between the atoms, as in an electride, count as an atom's unless the density has a maximum there."], "values": {"mean_charges_e": {"Sc": 1.64, "P": -1.99, "Se": -1.46}, "mean_basin_volumes_Å3": {"Sc": 11.1, "P": 28.0, "Se": 28.9}}, "structure": {"cell": {"a": 3.813, "b": 5.375, "c": 11.638}, "sites": [["Sc", "2a", 0, 0, 0], ["Sc", "4i", 0, 0, 0.3512], ["P", "2d", 0.5, 0, 0.5], ["Se", "4j", 0.5, 0, 0.1708]], "relaxed_in": "r²SCAN", "starting_structure": "a calculated one from the Alexandria database"}, "ground_state": {"method": "r²SCAN", "program": "our DFT code", "energy_above_hull_meV_per_atom": 10, "magnetic_order": "none"}, "notes_on_the_results": {"notes": ["The remaining notes are on the crystal's structure and ground state.", "Another structure of this formula, one from Alexandria in space group C2/m, lies 9 meV per atom below the crystal."]}, "run_times": {"this_property": ["Our DFT code, r²SCAN single point with Bader charges (6 atoms, 960 k-points): 22 s on 4 vCPUs (AMD EPYC)."]}}